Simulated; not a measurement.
{"material": "amorphous SiO₂/largely crystalline HfO₂ with an oxide layer of 75% Tl and 25% Al", "family": "dipole layers between amorphous silica and largely crystalline hafnia", "design": {"dopant": "Al", "codopant": "Tl", "share": 75}, "added_cations_1e14_per_cm2": {"Al": 1.81, "Tl": 5.44}, "method": "Learned potentials made this structure. NEP89 quenched the two films, and PET-MAD relaxed them, and then, with every mass set to 25 u, melted the middle of the stack at 5000 K, held it at 3200 K for 4.5 ps, cooled it to 1400 K in 9 ps and then to 100 K, and relaxed it. r²SCAN at 500 eV (PAW, Γ point, dipole correction) then relaxed it for up to 12 steps, towards 0.12 eV/Å. Atoms tagged 0 stayed where the potentials put them, and those tagged 2 moved as one body. The undoped stacks' and crystalline oxides' values were calculated beforehand in the DFT code, with the same PAW files. A threshold shift is the vacuum step of a blank, which is the same stack with a layer of HfO₂, less this stack's.", "check_against_measurements": "This method missed its check: for six elements, differences between mean shifts were 0.32 V off, where 0.25 was allowed and predicting no change gives 0.44. That supports a large change's direction, and not its size. The other quantities are unchecked. Measured with Al alone, in other stacks: +40 mV for each 10¹⁴/cm² (Suarez-Segovia et al., IEEE Electron Device Letters), and +0.12 V for 0.56 nm of its oxide (Zheng et al., IEEE Transactions on Electron Devices, 2022). No measured shift was compared for Tl.", "limits": "There is no silicon channel, gate metal or fixed charge, and the layer was put at the interface by hand. The potentials have no explicit long-range electrostatics. PET-MAD's energies favour large dipoles more than r²SCAN's do, so it probably exaggerates differences between layers. The slab's free faces can set its gap. The melt's height is fixed by an assumed volume for each oxide, which the added thickness mostly repeats.", "note": "This is one small glass. Its step scatters from glass to glass by 0.6 to 1.2 V, depending on the layer, so only the mean of many is a prediction. A state's shares are as the DFT code divides it among the atoms, and another division would give other shares.", "zero_of_the_shifts": "The blank only adds HfO₂ to HfO₂, which should shift nothing, yet its vacuum step lies 0.26 ± 0.05 V from that of the stack with no layer, for an unknown cause. So the zero of these shifts is unsure by about that much, and those from the blank were mostly more negative than the measured ones.", "threshold_shift_of_all_cells_V": {"mean": -1.077, "standard_error": 0.091, "cells": 123, "mean_from_the_stack_with_no_layer": -0.815}, "r2SCAN": {"vacuum_step_hafnia_less_silica_eV": -0.513, "slab_gap_eV": 3.325, "highest_filled_state_shares": {"O": 0.64, "Si": 0.01, "Hf": 0.03, "Tl": 0.31, "Al": 0.01}, "lowest_empty_state_shares": {"O": 0.36, "Si": 0.02, "Hf": 0.04, "Tl": 0.58, "Al": 0.0}, "threshold_shift_V": -1.147, "largest_force_left_eV_per_angstrom": 0.068, "dopants": {"Al": {"effective_coordination_number": 3.96, "oxygen_bond_angstrom": 1.771, "share_of_its_oxygens_on_Si": 0.14, "share_of_its_oxygens_on_Hf": 0.71}, "Tl": {"effective_coordination_number": 3.12, "oxygen_bond_angstrom": 2.621, "share_of_its_oxygens_on_Si": 0.53, "share_of_its_oxygens_on_Hf": 0.47}}, "Si_O_Si_bridges": 45, "oxygens_on_one_Si": 6, "O_O_bonds": 0}, "structure_from_the_learned_potentials": {"cell_angstrom": [10.5, 10.5, 29.0], "elements": "O O O O O O Si O O O O Si O Si O O O O O O Si Si O O O Si O O Si Si O O Si O O O Si Si O O O Si O Si O Si O O O O O Si Si Si O O Si Si O Si O Si O Si O O O Si O O O Si O Hf Hf O O Hf O Hf Hf O O Hf O O Hf O O O O O Hf Hf Hf O O O O O O Hf O Hf O O O Hf O Hf O Hf Hf Hf O O Hf O O O O O O Hf O O O O O O O O Hf O O O Hf Hf O O Hf Hf O O Tl O O Al Tl Tl O O Tl Tl O Al Tl O", "tags": "01110010100100101010101110010100001011001011010001100111001001001101110112221122112222222111111122212222122211122111112121111222112112212122211111111111111111", "positions_angstrom": [[5.513, 0.102, 5.534], [9.476, 0.729, 9.743], [8.49, 9.157, 10.919], [6.545, 7.284, 10.305], [1.048, 9.253, 6.297], [4.401, 6.578, 8.422], [4.39, 3.441, 9.668], [0.268, 1.223, 5.492], [5.226, 2.274, 10.489], [9.171, 1.807, 7.479], [7.974, 6.078, 5.364], [3.774, 1.367, 13.256], [6.774, 4.021, 6.343], [9.333, 6.546, 8.106], [7.631, 1.131, 11.686], [2.059, 8.61, 8.611], [5.039, 0.666, 12.439], [5.366, 3.629, 8.424], [9.141, 6.791, 9.739], [2.837, 3.448, 8.984], [5.226, 7.655, 9.371], [8.251, 4.642, 6.143], [2.906, 5.503, 12.739], [8.298, 7.028, 12.32], [3.774, 2.965, 12.918], [6.03, 10.327, 8.548], [4.247, 4.987, 6.38], [6.192, 10.436, 10.114], [10.263, 1.562, 8.631], [2.428, 8.347, 10.164], [8.074, 7.434, 7.551], [4.642, 2.486, 6.125], [9.298, 1.867, 5.859], [9.106, 3.44, 5.421], [10.262, 0.369, 12.101], [2.879, 0.58, 6.033], [6.024, 1.078, 11.234], [1.552, 5.791, 11.849], [4.71, 0.629, 8.007], [7.489, 8.835, 5.438], [2.303, 0.742, 12.89], [4.408, 0.924, 6.417], [1.806, 6.99, 10.765], [1.345, 0.501, 11.634], [7.22, 0.104, 7.494], [4.166, 4.495, 12.458], [5.75, 8.758, 8.311], [9.016, 5.047, 7.532], [2.831, 7.26, 6.477], [1.648, 1.779, 10.689], [1.812, 9.612, 10.959], [1.318, 0.357, 6.413], [1.547, 7.996, 7.203], [1.524, 3.232, 9.956], [0.427, 6.152, 12.907], [1.28, 4.419, 11.006], [7.268, 7.373, 6.118], [4.265, 6.544, 6.8], [8.064, 0.056, 15.328], [5.257, 3.793, 6.812], [1.049, 0.831, 7.95], [8.247, 6.857, 14.007], [5.643, 7.14, 6.158], [7.098, 10.354, 5.882], [4.316, 4.576, 10.812], [4.06, 8.255, 10.36], [0.276, 7.023, 7.486], [8.912, 0.205, 11.157], [9.402, 7.325, 15.125], [0.187, 3.059, 9.089], [8.124, 0.929, 5.221], [8.121, 7.569, 10.797], [0.722, 9.97, 17.92], [0.46, 1.914, 23.349], [0.461, 7.169, 23.347], [5.713, 3.067, 23.77], [7.156, 0.452, 17.983], [4.354, 1.285, 16.595], [9.214, 8.319, 23.772], [9.211, 9.754, 22.243], [0.431, 0.474, 19.604], [9.129, 10.142, 20.155], [2.205, 8.317, 23.773], [7.46, 7.17, 23.352], [7.46, 0.665, 21.762], [3.96, 0.665, 21.76], [2.211, 4.503, 22.25], [5.711, 8.318, 23.779], [9.211, 5.876, 23.72], [5.665, 4.861, 20.172], [9.631, 1.917, 19.208], [2.216, 9.842, 20.113], [5.773, 9.017, 18.233], [2.182, 8.594, 18.398], [7.727, 1.193, 19.687], [0.607, 4.382, 18.113], [7.464, 3.391, 21.956], [3.96, 5.916, 21.765], [0.464, 5.908, 21.767], [3.722, 10.288, 17.985], [0.462, 3.382, 21.958], [3.96, 7.167, 23.351], [5.708, 0.627, 23.717], [2.209, 9.752, 22.242], [3.768, 5.076, 18.02], [0.46, 8.632, 21.949], [2.213, 5.875, 23.722], [5.712, 4.508, 22.246], [7.007, 7.864, 14.408], [3.771, 0.838, 19.702], [6.17, 7.199, 19.271], [5.71, 9.755, 22.248], [9.214, 4.505, 22.249], [7.452, 5.657, 19.645], [0.741, 7.215, 17.686], [9.22, 7.065, 19.343], [2.6, 3.497, 18.312], [5.645, 10.188, 20.001], [2.208, 3.064, 23.778], [7.443, 3.125, 19.068], [3.961, 3.39, 21.961], [8.268, 5.417, 17.61], [2.249, 4.682, 20.144], [4.138, 6.195, 19.553], [4.059, 7.831, 18.182], [9.209, 0.624, 23.716], [3.961, 8.638, 21.963], [0.46, 0.658, 21.764], [6.036, 2.189, 16.108], [4.404, 2.31, 18.608], [7.459, 5.917, 21.768], [9.31, 4.685, 20.125], [9.189, 7.204, 17.352], [9.211, 3.066, 23.775], [5.709, 5.876, 23.72], [8.115, 5.269, 14.21], [7.461, 1.921, 23.345], [0.582, 5.912, 19.585], [7.46, 8.639, 21.961], [2.209, 0.622, 23.714], [3.96, 1.917, 23.346], [9.185, 3.561, 18.122], [1.982, 1.874, 19.514], [2.194, 7.194, 19.832], [10.355, 4.279, 14.554], [3.916, 0.872, 14.734], [8.893, 2.451, 16.519], [7.524, 1.327, 16.408], [7.531, 4.348, 12.052], [5.873, 4.748, 15.876], [7.572, 8.356, 17.186], [2.767, 2.53, 16.593], [4.751, 7.749, 13.351], [0.13, 0.65, 15.558], [5.532, 9.656, 16.292], [7.092, 9.157, 15.626], [1.152, 7.885, 14.413], [5.449, 5.093, 13.162]]}, "structure_after_r2SCAN": {"cell_angstrom": [10.5, 10.5, 29.0], "elements": "O O O O O O Si O O O O Si O Si O O O O O O Si Si O O O Si O O Si Si O O Si O O O Si Si O O O Si O Si O Si O O O O O Si Si Si O O Si Si O Si O Si O Si O O O Si O O O Si O Hf Hf O O Hf O Hf Hf O O Hf O O Hf O O O O O Hf Hf Hf O O O O O O Hf O Hf O O O Hf O Hf O Hf Hf Hf O O Hf O O O O O O Hf O O O O O O O O Hf O O O Hf Hf O O Hf Hf O O Tl O O Al Tl Tl O O Tl Tl O Al Tl O", "tags": "01110010100100101010101110010100001011001011010001100111001001001101110112221122112222222111111122212222122211122111112121111222112112212122211111111111111111", "positions_angstrom": [[5.513, 0.102, 5.534], [9.488, 0.705, 9.728], [8.502, 9.149, 10.913], [6.566, 7.274, 10.292], [1.048, 9.253, 6.297], [4.401, 6.578, 8.422], [4.396, 3.44, 9.674], [0.268, 1.223, 5.492], [5.234, 2.264, 10.478], [9.171, 1.807, 7.479], [7.974, 6.078, 5.364], [3.811, 1.371, 13.255], [6.774, 4.021, 6.343], [9.333, 6.546, 8.106], [7.662, 1.118, 11.669], [2.059, 8.61, 8.611], [5.084, 0.677, 12.453], [5.366, 3.629, 8.424], [9.156, 6.789, 9.729], [2.837, 3.448, 8.984], [5.24, 7.652, 9.373], [8.251, 4.642, 6.143], [2.931, 5.502, 12.729], [8.338, 7.011, 12.298], [3.793, 2.963, 12.894], [6.03, 10.327, 8.548], [4.247, 4.987, 6.38], [6.192, 10.438, 10.112], [10.263, 1.562, 8.631], [2.454, 8.313, 10.151], [8.074, 7.434, 7.551], [4.642, 2.486, 6.125], [9.298, 1.867, 5.859], [9.106, 3.44, 5.421], [10.298, 0.345, 12.084], [2.879, 0.58, 6.033], [6.05, 1.084, 11.232], [1.593, 5.777, 11.814], [4.71, 0.629, 8.007], [7.489, 8.835, 5.438], [2.356, 0.722, 12.861], [4.408, 0.924, 6.417], [1.88, 6.903, 10.663], [1.382, 0.46, 11.619], [7.22, 0.104, 7.494], [4.192, 4.496, 12.465], [5.75, 8.758, 8.311], [9.016, 5.047, 7.532], [2.831, 7.26, 6.477], [1.674, 1.718, 10.645], [1.812, 9.536, 10.99], [1.318, 0.357, 6.413], [1.547, 7.996, 7.203], [1.539, 3.198, 9.967], [0.466, 6.246, 12.821], [1.305, 4.357, 11.051], [7.268, 7.373, 6.118], [4.265, 6.544, 6.8], [8.338, 0.274, 15.239], [5.257, 3.793, 6.812], [1.049, 0.831, 7.95], [8.396, 6.969, 14.0], [5.643, 7.14, 6.158], [7.098, 10.354, 5.882], [4.352, 4.577, 10.817], [4.082, 8.266, 10.357], [0.276, 7.023, 7.486], [8.94, 0.191, 11.151], [9.6, 7.443, 15.058], [0.191, 3.05, 9.107], [8.124, 0.929, 5.221], [8.14, 7.562, 10.79], [1.081, 10.244, 17.863], [0.794, 2.192, 23.29], [0.795, 7.447, 23.288], [6.048, 3.345, 23.711], [7.457, 0.706, 17.888], [4.596, 1.477, 16.525], [9.549, 8.597, 23.712], [9.546, 10.032, 22.184], [0.765, 0.739, 19.552], [9.468, 10.405, 20.096], [2.54, 8.595, 23.714], [7.794, 7.448, 23.293], [7.794, 0.943, 21.703], [4.294, 0.943, 21.701], [2.545, 4.781, 22.191], [6.045, 8.596, 23.72], [9.545, 6.154, 23.661], [5.981, 5.12, 20.109], [9.959, 2.117, 19.019], [2.555, 10.102, 20.053], [6.092, 9.253, 18.17], [2.508, 8.834, 18.348], [8.05, 1.412, 19.604], [0.909, 4.623, 18.049], [7.798, 3.669, 21.896], [4.295, 6.194, 21.706], [0.798, 6.186, 21.708], [4.042, 10.514, 17.94], [0.796, 3.66, 21.899], [4.294, 7.445, 23.292], [6.042, 0.905, 23.658], [2.544, 10.03, 22.183], [4.071, 5.312, 17.951], [0.795, 8.91, 21.89], [2.548, 6.152, 23.662], [6.046, 4.785, 22.187], [7.228, 8.064, 14.359], [4.102, 1.093, 19.643], [6.489, 7.457, 19.205], [6.044, 10.033, 22.189], [9.549, 4.783, 22.19], [7.766, 5.924, 19.598], [1.036, 7.474, 17.632], [9.519, 7.311, 19.276], [2.885, 3.737, 18.24], [5.99, 10.457, 19.93], [2.543, 3.342, 23.719], [7.771, 3.353, 19.043], [4.295, 3.668, 21.902], [8.56, 5.664, 17.556], [2.584, 4.952, 20.072], [4.435, 6.426, 19.493], [4.371, 8.06, 18.126], [9.544, 0.902, 23.656], [4.296, 8.916, 21.903], [0.794, 0.936, 21.705], [6.268, 2.345, 15.939], [4.711, 2.54, 18.496], [7.794, 6.195, 21.708], [9.641, 4.933, 20.056], [9.49, 7.437, 17.285], [9.545, 3.344, 23.716], [6.043, 6.154, 23.661], [8.207, 5.403, 14.291], [7.795, 2.199, 23.286], [0.889, 6.164, 19.521], [7.794, 8.917, 21.902], [2.544, 0.9, 23.655], [4.294, 2.195, 23.287], [9.473, 3.807, 18.061], [2.316, 2.138, 19.472], [2.496, 7.453, 19.782], [10.467, 4.326, 14.48], [3.939, 0.924, 14.752], [9.101, 2.75, 16.426], [7.794, 1.557, 16.3], [7.576, 4.324, 12.218], [6.12, 4.89, 15.977], [7.88, 8.6, 17.112], [3.012, 2.746, 16.532], [4.906, 7.685, 13.459], [0.517, 0.927, 15.588], [5.817, 9.864, 16.228], [7.37, 9.377, 15.551], [1.26, 8.073, 14.19], [5.471, 5.09, 13.189]]}, "run_times": ["melt and quench of 2 cells with the learned potential PET-MAD, 64 runs (158 atoms): 2,006 to 5,754 s each on 4 vCPUs (AMD EPYC, Intel Xeon).", "r²SCAN relaxation, 123 runs (158 atoms): 98 to 1,261 s each on 16 vCPUs (AMD EPYC, Intel Xeon).", "HSE06 single point, 4 runs (158 atoms): 378 to 661 s each on 16 vCPUs (AMD EPYC, Intel Xeon)."]}